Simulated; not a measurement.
{"formula": "Y2VO4(AsO4)", "space_group": "I-4m2", "property": "lattice thermal conductivity", "of": {"temperature_K": 300}, "method": {"name": "the phonons' Boltzmann equation with three-phonon, four-phonon and isotope scattering, and wave-like tunnelling between branches, on forces from r²SCAN", "program": "The DFT code, phono3py 4.13 and FourPhonon 1.3, with our own scripts for the force constants", "known_error": "In our test of r²SCAN near 300 K on 44 crystals that are bonded in three dimensions, it lay typically 13% above single crystals' measured values and 50% above polycrystals', and one in ten was off by a factor of 2."}, "notes": ["The crystal is taken as perfectly ordered, and any mixing of its elements on one kind of site, as in a solid solution, would usually lower the conductivity, and greatly if their masses differ widely.", "The conductivity is a mean over directions, for the perfect lattice as it is at 0 K, whether or not that survives to this temperature.", "The force constants were fitted to the forces in 118 randomly displaced supercells, with Born charges found by perturbation theory with r²SCAN.", "The strongest bonds set the cubic forces' share, which says little of a loosely held atom.", "The carriers' medians are weighted by the heat that each mode carries, and that of the free path needn't be the product of the other two. These medians follow whichever modes still carry the heat, so more scattering can raise them.", "Branches are counted from the lowest at each wavevector.", "The phonons' mesh has 686 wavevectors, and a listed mode's share of the heat is that of all its equivalent wavevectors together. The modes nearest Γ also stand for the longer waves that the mesh misses, so their shares, and those of the lowest frequencies, depend on the mesh.", "Tunnelling between branches is in the conductivity, and is left out of the shares of the heat and of the medians.", "An element's sites are numbered in the order in which the structure lists them.", "Wavevectors q are in the reciprocal axes of the conventional cell.", "The remaining notes are on the crystal's structure and ground state.", "In our tests on thirteen oxides of pentavalent V, the gap in r²SCAN was from 13% narrower than the measured one to 30% wider, and more often wider."], "values": {"conductivity_W_per_m_K": 9.6, "conductivity_by_axis_W_per_m_K": {"a": 8.4, "b": 8.4, "c": 12}, "isotopically_pure_conductivity_W_per_m_K": 9.6, "conductivity_in_100_nm_grains_W_per_m_K": 6.5, "conductivity_by_axis_within_one_100_nm_grain_W_per_m_K": {"a": 5.6, "b": 5.6, "c": 8.2}, "frequency_below_which_heat_is_carried_in_100_nm_grains_cm-1": {"50%": 92, "90%": 207}, "percent_of_heat_by_the_lowest_three_branches_in_100_nm_grains": 68, "lattice_thermal_diffusivity_mm2_per_s": 4.1, "isochoric_heat_capacity_MJ_per_m3_K": 2.31, "heat_carriers": {"median_free_path_nm": 33, "median_speed_km_per_s": 3.5, "median_lifetime_ps": 9.3, "percent_of_heat_capacity_that_carries_half_the_heat": 1.5}, "frequency_below_which_heat_is_carried_cm-1": {"50%": 75, "90%": 191}, "percent_of_heat_by_frequency_cm-1": {"0 to 25": 6, "25 to 50": 17, "50 to 75": 27, "75 to 100": 18, "100 to 125": 9, "125 to 150": 5, "150 to 175": 5, "175 to 200": 5, "200 to 225": 3, "225 to 250": 1, "over 250": 5}, "percent_of_heat_by_branch": {"1": 35, "2": 25, "3": 18, "4": 2, "5": 2, "6": 2, "7 to 36": 16}, "modes_that_carry_the_most_heat": [{"branch": 3, "at": "q = (1/7, 0, 1/7)", "equivalent_wavevectors": 8, "frequency_cm-1": 75, "speed_km_per_s": 7.4, "lifetime_ps": 13, "percent_of_heat": 3.8}, {"branch": 2, "at": "q = (1/7, 0, 0)", "equivalent_wavevectors": 4, "frequency_cm-1": 24, "speed_km_per_s": 3.5, "lifetime_ps": 89, "percent_of_heat": 3.2}, {"branch": 1, "at": "q = (1/7, 0, 0)", "equivalent_wavevectors": 4, "frequency_cm-1": 13, "speed_km_per_s": 2.0, "lifetime_ps": 280, "percent_of_heat": 3.2}, {"branch": 1, "at": "q = (1/7, 0, 1/7)", "equivalent_wavevectors": 8, "frequency_cm-1": 30, "speed_km_per_s": 3.2, "lifetime_ps": 51, "percent_of_heat": 2.9}, {"branch": 3, "at": "q = (1/7, 0, 0)", "equivalent_wavevectors": 4, "frequency_cm-1": 49, "speed_km_per_s": 7.1, "lifetime_ps": 20, "percent_of_heat": 2.9}, {"branch": 3, "at": "q = (1/7, 1/7, 1/7)", "equivalent_wavevectors": 8, "frequency_cm-1": 82, "speed_km_per_s": 6.9, "lifetime_ps": 12, "percent_of_heat": 2.7}, {"branch": 1, "at": "q = (2/7, 1/7, 1/7)", "equivalent_wavevectors": 16, "frequency_cm-1": 56, "speed_km_per_s": 4.3, "lifetime_ps": 14, "percent_of_heat": 2.0}, {"branch": 3, "at": "q = (0, 0, 1/7)", "equivalent_wavevectors": 2, "frequency_cm-1": 64, "speed_km_per_s": 8.2, "lifetime_ps": 17, "percent_of_heat": 2.0}], "heat_capacity_weighted_anharmonic_linewidth_percent_of_frequency": 1.6, "cubic_forces_at_classical_thermal_displacements_percent_of_harmonic": 14, "four_phonon_percent_of_heat_carrying_phonons_scattering": 6, "tunnelling_percent_of_conductivity": 4}, "structure": {"cell": {"a": 7.099, "c": 6.291}, "sites": [["Y", "2a", 0, 0, 0], ["Y", "2c", 0, 0.5, 0.25], ["V", "2b", 0, 0, 0.5], ["As", "2d", 0, 0.5, 0.75], ["O", "8i", 0.1837, 0, 0.6747], ["O", "8i", 0.3187, 0, 0.0765]], "relaxed_in": "r²SCAN", "starting_structure": "a calculated one, made by putting other elements into a structure from the Materials Project or the Crystallography Open Database and relaxing it with the learned potential PET-OMat"}, "ground_state": {"method": "r²SCAN", "program": "dft", "energy_above_hull_meV_per_atom": 0, "magnetic_order": "none"}, "notes_on_the_results": {"notes": ["The conductivity would be 7% higher without four-phonon scattering, and 1% higher in the relaxation-time approximation.", "Our own correction for the longest sound waves, which phono3py's mesh samples poorly, gives 11% of the conductivity.", "The grains' walls are taken to scatter every phonon. The conductivity in grains includes 0.41 W/(m K) of tunnelling, which was calculated again with the walls' scattering added to the modes' widths. The values by axis within one grain include tunnelling.", "Tunnelling isn't calculated again for the mean values without four-phonon scattering and with one isotope of each element, but is held at 0.41 W/(m K).", "By the fitted force constants, the lowest optical mode at Γ is 91 cm⁻¹, moving the atoms mostly perpendicular to c, with 100% of its kinetic energy on O (55% on O1 and 45% on O2); and the lowest mode of the waves that double the cell, at the zone-boundary point q = (0, 0, 1), is 63 cm⁻¹, moving the atoms mostly perpendicular to c, with 47% of its kinetic energy on Y (25% on Y1 and 22% on Y2), 24% on O (12% on O2 and 12% on O1), 17% on As and 12% on V. A mode can be low because its atoms are heavy, so these shares needn't show which atom is held most loosely.", "A separate calculation of its harmonic spectrum, by frozen waves, found no imaginary mode at its own wavevectors."]}, "run_times": {"this_property": ["Drawing of randomly displaced supercells: 2 s on 4 vCPUs (AMD EPYC).", "r²SCAN single point, 104 runs: from 9 s (36 atoms, 4 k-points) to 24 s (60 atoms, 4 k-points) on 4 vCPUs (AMD EPYC), summing to 28 min.", "r²SCAN single point, 18 runs (60 atoms): from 8 s to 11 s (both of those: 2×2×2 k-mesh) on 16 vCPUs (AMD EPYC), summing to 2.9 min.", "r²SCAN DFPT permittivity and Born charges with their ground state (12 atoms, 4×4×4 k-mesh, further k-points of its own for the field's response): 18 s on 4 vCPUs (AMD EPYC).", "phono3py and FourPhonon, phonon Boltzmann transport with three-phonon scattering and randomly sampled four-phonon processes, after a fit of force constants to given forces (12 atoms, 686 three-phonon q-points): 4.4 min on 16 vCPUs (AMD EPYC).", "Together these used 3.8 vCPU-hours."]}}